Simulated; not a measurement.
{"formula": "Pd2Ag2Al", "space_group": "I4/mmm", "property": "optical response and colour of a metal", "method": {"name": "r²SCAN", "program": "dft", "known_error": "In our tests on 21 metals, its reflectance near 633 nm missed the measured one by 4 percentage points in the median, but by 19 to 28 in copper, TiN and AuAl₂, and in an earlier test by 38 in VN."}, "notes": ["The spectrum is that of independent particles, without local fields or spin–orbit coupling. The free electrons' damping isn't calculated, but taken as 0.1 eV. The transitions between bands are smeared by 0.1 eV, and their lifetimes, which would smooth peaks and dips, are left out.", "A reflectance is a flat surface's at normal incidence, and the colour is that of its mirror reflection in daylight. They and ε are means over polarisations. The film is free-standing and has that mean ε, and the sunlight is AM1.5G. The sphere is far smaller than the wavelength, and a value for a range is a mean over photon energy.", "r²SCAN puts the filled d bands of Ag too high, so any transitions from them begin too low, in a true metal by some tenths of an eV.", "The lowest plasmon is taken as the first energy at which ε₁ rises through zero with an ε₂ under 2, or under 5 if that zero is sharp."], "structure": {"cell": {"a": 2.913, "c": 18.276}, "sites": [["Pd", "4e", 0, 0, 0.4158], ["Ag", "4e", 0, 0, 0.1944], ["Al", "2a", 0, 0, 0]], "relaxed_in": "r²SCAN", "starting_structure": "a calculated one from the Alexandria database"}, "values": {"unscreened_plasma_energy_of_free_electrons_eV": 6.76, "least_unscreened_plasma_energy_over_polarisations_eV": 6.34, "polarisation_of_plasmon_and_onset": "along c", "lowest_plasmon_eV": null, "interband_onset_eV": null, "reflectance_percent": {"450 nm": 52, "550 nm": 69, "633 nm": 68, "650 nm": 69}, "permittivity_at_633_nm": {"ε1": -9.4, "ε2": 10}, "interband_ε2": {"0.5 eV": 40, "0.75 eV": 48, "1 eV": 39, "1.25 eV": 21, "1.5 eV": 9.2, "2 eV": 10, "3 eV": 6.4, "5 eV": 5.4}, "plasmonic_quality_−ε1/ε2_at_633_nm": 0.91, "colour_CIELAB": {"L*": 86, "a*": -4, "b*": 14, "C*": 14}, "sunlight_absorbed_by_an_opaque_piece_percent": 26, "daylight_through_a_10_nm_film_percent": 40, "width_of_hyperbolic_range_eV": 0.0, "absorption_of_a_small_sphere_in_water_um2_per_um3": {"400 to 700 nm": 32, "700 to 1350 nm": 2.9}, "mean_interband_ε2_from_800_to_2500_nm": 32}, "ground_state": {"method": "r²SCAN", "program": "dft", "energy_above_hull_meV_per_atom": 0, "magnetic_order": "none"}, "notes_on_the_results": {"notes": ["The free electrons' plasma energy is 6.76 eV (6.3 across c and 7.5 along c). The plasmon is given for light polarised along c, where the crystal conducts best. That polarisation's ε₁ first rises through zero at 3.88 eV, but with an ε₂ of 5.6 that is too damped to count as a plasmon. That polarisation has no plasmon up to 24 eV.", "Up to 8 eV, the mean ε₂ of the transitions between bands has local peaks of 51 at 0.8 eV and 10 at 2.0 eV. For light polarised along c, the ε₂ of the transitions between bands is already over 1 at 0.3 eV, the lowest energy that is looked at, so no onset is given.", "At 633 nm, by axis, ε is −7.4 + 13i across c and −14 + 5.4i along c. Depending on the polarisation, it reflects 61% across c and 83% along c, a contrast of 22 points.", "The absorption of a small sphere of it in water has no strong, clear peak between 0.5 and 5 eV, but rises to 76 μm² per μm³ by 5 eV. The sphere's plasmon needs ε₁ near −3.5 and a small ε₂.", "From 5.96 eV to 6.58 eV, ε₁ is negative for one polarisation and positive for another, and that is the widest of several such stretches. But to count as hyperbolic it has to be larger in size than ε₂ in both, and no such range is 0.05 eV wide. Within that stretch it comes nearest at 6.26 eV, where ε is 0.36 + 3.7i across c and −0.33 + 3.4i along c."]}, "run_times": {"this_property": ["r²SCAN single point with independent-particle optics (5 atoms, 1,125 k-points, 35 empty bands): 5.8 min on 4 vCPUs (AMD EPYC)."]}}